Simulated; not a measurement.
{"formula": "SrTcO3", "space_group": "Imma", "property": "altermagnetism and spin splitting", "method": {"name": "r²SCAN", "program": "dft", "known_error": "Its classing of a given order agreed with a second analysis for all 137 antiferromagnets in our tests, and r²SCAN overstated the largest splitting by 40% in the one metal that we set against photoemission (Yang et al., arXiv:2405.12575)."}, "notes": ["The remaining notes are on the crystal's structure and ground state.", "r²SCAN can choose the wrong magnetic order, or give one to a crystal that really has none."], "caution": "The crystal's structure or ground state is in some doubt; see the notes after the results.", "values": {"is_altermagnet": true, "largest_spin_moment_within_a_sphere_μB": 1.49, "wave_type": "d", "mean_splitting_in_the_top_1_eV_of_filled_states_eV": 0.021, "mean_splitting_in_the_bottom_1_eV_of_empty_states_eV": 0.017, "largest_splitting_in_those_filled_states_eV": 0.124, "is_clearly_below_other_sorts_of_order": true, "best_other_order_less_best_altermagnet_meV_per_magnetic_atom": 79}, "measured": ["Measured on SrTcO3 (orthorhombic perovskite, Pnma): ordered moment 2.13 μB (for Tc, 4 K).", "Measured on SrTcO3 (perovskite, Pnma): ordered moment 1.9 μB (powder, for Tc, earlier experiment)."], "structure": {"cell": {"a": 5.577, "b": 7.88, "c": 5.632}, "sites": [["Sr", "4e", 0, 0.25, 0.497], ["Tc", "4a", 0, 0, 0], ["O", "4e", 0, 0.25, 0.9459], ["O", "8g", 0.25, 0.0284, 0.25]], "relaxed_in": "r²SCAN", "starting_structure": "a calculated one from the Materials Project"}, "ground_state": {"method": "r²SCAN", "program": "dft", "energy_above_hull_meV_per_atom": 0, "magnetic_order": "antiferromagnetic"}, "notes_on_the_results": {"notes": ["In the calculated order, spins are opposed in all of the Tc–Tc pairs at 3.94 Å and in all at 3.96 Å. The real crystal's pattern can be another.", "It is an altermagnet, of d-wave type. No translation or inversion takes one spin's atoms to the other's, but a twofold rotation does. So the two spins' bands are split, with a sign that changes across two surfaces through Γ. Of the orders that were searched, the best that isn't an altermagnet lies 79 meV per Tc higher. That compares the best order of each sort on the structure and k-points of the search's rougher runs, and so leaves out what each gains by relaxing. An order that alternates from cell to cell is no altermagnet. For each of the 4 distinct ways to double the cell, the one that is most like this order was also run, with no atom moved from this order's own relaxed structure. The lowest of those, which alternates across the (010) planes, lies 102 meV per Tc higher. The energy that is given for the best other order counts the lowest of the doubled cells too.", "The splittings leave out spin–orbit coupling, and are between each band and the same band of the other spin at its k-point. A mean splitting is over a mesh of 1,009 k-points that is skewed to keep off the planes where symmetry allows no splitting. The largest splitting found in the top 1 eV of the filled states is 0.12 eV, between −0.58 and −0.45 eV from the valence top, at a point near k = (0.01, 0.15, 0.55). Bands are paired in order of energy, which understates a splitting where they cross. Here k is in the reciprocal axes of the conventional cell.", "The remaining notes are on the crystal's structure and ground state.", "Without a U, the gap in r²SCAN of a compound with moments on an open d shell can be several times too narrow."]}, "run_times": {"this_property": ["r²SCAN single point with band energies (10 atoms, 300 k-points, bands at 504 k-points, spin-polarised): 25 s on 16 vCPUs (AMD EPYC).", "r²SCAN single point (10 atoms, 6×6×6 k-mesh, spin-polarised): 20 s on 4 vCPUs (Intel Xeon).", "r²SCAN single point, 4 runs (20 atoms, 108 k-points, spin-polarised): 9 to 17 s each on 16 vCPUs (AMD EPYC), summing to 50 s.", "Together these used 21 vCPU-minutes."]}}